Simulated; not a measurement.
{"formula": "Mg2(PO4)Cl", "space_group": "Pna2_1", "property": "refractive index and optical absorption", "method": {"name": "r²SCAN by independent particles, moved to HSE06's gap, without excitons, local fields, phonons or spin–orbit coupling", "program": "dft", "known_error": "In our tests on 54 crystals with direct gaps over 1.2 eV, it missed the refractive index measured below the gap by 3% on average, while Abbe numbers were about a quarter too high, and absorption near the edge was often only half the measured."}, "notes": ["The onsets share the error of HSE06's gap. In our tests on 19 crystals other than halides to which it gave over 6 eV, HSE06 missed the measured gap, mostly an edge of absorption, by 0.65 eV on average, and was usually too narrow.", "The remaining notes are on the crystal's structure and ground state.", "The gap in r²SCAN is typically 20 to 30% too narrow, by our tests."], "structure": {"cell": {"a": 10.961, "b": 7.913, "c": 4.812}, "sites": [["Mg", "4a", 0.1213, 0.0978, 0], ["Mg", "4a", 0.1276, 0.6644, 0.007], ["P", "4a", 0.167, 0.88, 0.4516], ["O", "4a", 0.0425, 0.8781, 0.2945], ["O", "4a", 0.1521, 0.8808, 0.7679], ["O", "4a", 0.2305, 0.0405, 0.3457], ["O", "4a", 0.2335, 0.7215, 0.3465], ["Cl", "4a", 0.0623, 0.3775, 0.2544]], "relaxed_in": "r²SCAN", "starting_structure": "a calculated one from the Materials Project"}, "values": {"refractive_index_at_long_wavelengths": 1.63, "electronic_permittivity": 2.67, "refractive_index_at_589_nm": 1.65, "refractive_index_at_589_nm_by_polarisation": {"along a": 1.64, "along b": 1.65, "along c": 1.65}, "birefringence_at_long_wavelengths": 0.015, "birefringence_at_589_nm": 0.015, "abbe_number": 70, "onset_of_direct_absorption_at_1_per_μm_eV": 7.12, "onset_above_band_gap_eV": 0.26, "onset_of_direct_absorption_at_10_per_μm_eV": 8.25, "direct_absorption_at_589_nm_per_μm": 0, "efficiency_of_an_ideal_solar_cell_0.5_μm_thick_by_direct_absorption_percent": 0.0}, "ground_state": {"method": "r²SCAN", "program": "dft", "energy_above_hull_meV_per_atom": 3, "magnetic_order": "none"}, "notes_on_the_results": {"notes": ["Every transition is moved up by 0.82 eV, which makes the least direct gap 6.89 eV, as in HSE06. The band gap in HSE06 is 6.86 eV, and without phonons nothing is absorbed between the two.", "The transition across r²SCAN's least direct gap, at Γ, is weak: its Kane energy 2|p|²/m is 0.62 eV, as a mean over polarisations (0.00 along a, 0.00 along b and 1.9 along c). The first transition at that point whose mean Kane energy is 1 eV or more lies 0.37 eV higher.", "Some polarisation reaches 1 per μm at 6.97 eV, and at 7.23 eV all of them do, a spread of 0.27 eV. By axis, it is first reached at 7.10 eV along a, 7.23 eV along b and 6.97 eV along c.", "Up to 14 eV, the mean ε₂, smoothed, has a peak of 4.0 at 11.4 eV."]}, "run_times": {"this_property": ["HSE06 single point with band energies (32 atoms, 18 k-points, bands at 8 k-points): 63 s on 16 vCPUs (AMD EPYC).", "r²SCAN single point with independent-particle optics, 2 runs (32 atoms, 40 k-points): 52 s (1 k-point for the optics, 64 empty bands) and 14 min (98 empty bands) on 4 vCPUs (AMD EPYC).", "Together these used 74 vCPU-minutes."]}}